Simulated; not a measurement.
{"formula": "CoGe", "space_group": "C2/m", "property": "lattice thermal conductivity", "of": {"temperature_K": 600}, "method": {"name": "the phonons' Boltzmann equation with three-phonon, four-phonon and isotope scattering but none by electrons, and wave-like tunnelling between branches, on forces from r²SCAN", "program": "The DFT code, phono3py 4.13 and FourPhonon 1.3, with our own scripts for the force constants", "known_error": "In our test on six metals, against the lattice's part in published calculations that have the electrons' scattering, three came within 15% and three were about 2 to 4 times too high, and four carbides and nitrides that we checked for their high values were 4 to 9 times too high."}, "notes": ["The conductivity is a mean over directions, for the perfect lattice as it is at 0 K, whether or not that survives to this temperature.", "The force constants were fitted to the forces in 178 randomly displaced supercells, without the long-range forces of Born charges, which need a gap.", "In r²SCAN the crystal has no gap, or one of under 0.1 eV. Heat that electrons carry, which is most of a good metal's, is left out, and so is their scattering of phonons. In our test, InAs, InSb and black phosphorus, whose calculated gaps are under 0.1 eV, came within 13% of their measured conductivities. Cu, TiC and θ-TaN came within 15% of the lattice's part in published calculations that have that scattering, but W was 4 times as high. Al was about 2 to 3.5 times as high as published even without it. TiN, HfN, TaC and NbC, which were checked for their high values, were 4 to 9 times as high as published lattice parts.", "The strongest bonds set the cubic forces' share, which says little of a loosely held atom.", "The carriers' medians are weighted by the heat that each mode carries, and that of the free path needn't be the product of the other two. These medians follow whichever modes still carry the heat, so more scattering can raise them.", "Branches are counted from the lowest at each wavevector.", "The phonons' mesh has 1,430 wavevectors, and a listed mode's share of the heat is that of all its equivalent wavevectors together. The modes nearest Γ also stand for the longer waves that the mesh misses, so their shares, and those of the lowest frequencies, depend on the mesh.", "Tunnelling between branches is in the conductivity, and is left out of the shares of the heat and of the medians.", "The grains' walls are taken to scatter every phonon. The values by axis within one grain have the bulk crystal's tunnelling.", "An element's sites are numbered in the order in which the structure lists them.", "The heat capacity and the diffusivity too are the vibrations' alone.", "The supercells' electrons are smeared by 0.2 eV, which weakens any anomaly that comes from the Fermi surface.", "Wavevectors q are in the reciprocal axes of the conventional cell.", "The remaining notes are on the crystal's structure and ground state.", "r²SCAN puts the magnetic metals Cr, Fe and Co too low in energy beside many of their compounds, so one that has been made can seem unstable, most of all where that element is among its competing phases."], "caution": "Some of these results are doubtful; see the notes after them.", "values": {"conductivity_W_per_m_K": 2.4, "conductivity_by_axis_W_per_m_K": {"a": 1.9, "b": 2.9, "c": 2.6}, "principal_conductivities_W_per_m_K": [1.8, 2.6, 2.9], "isotopically_pure_conductivity_W_per_m_K": 2.4, "conductivity_in_100_nm_grains_W_per_m_K": 2.1, "conductivity_by_axis_within_one_100_nm_grain_W_per_m_K": {"a": 1.6, "b": 2.5, "c": 2.2}, "frequency_below_which_heat_is_carried_in_100_nm_grains_cm-1": {"50%": 79, "90%": 215}, "percent_of_heat_by_the_lowest_three_branches_in_100_nm_grains": 66, "lattice_thermal_diffusivity_mm2_per_s": 0.78, "isochoric_heat_capacity_MJ_per_m3_K": 3.13, "heat_carriers": {"median_free_path_nm": 10, "median_speed_km_per_s": 2.8, "median_lifetime_ps": 2.7, "percent_of_heat_capacity_that_carries_half_the_heat": 0.8}, "frequency_below_which_heat_is_carried_cm-1": {"50%": 67, "90%": 203}, "percent_of_heat_by_frequency_cm-1": {"0 to 25": 8, "25 to 50": 25, "50 to 75": 21, "75 to 100": 15, "100 to 125": 6, "125 to 150": 5, "150 to 175": 6, "175 to 200": 5, "200 to 225": 3, "225 to 250": 2, "over 250": 5}, "percent_of_heat_by_branch": {"1": 20, "2": 26, "3": 26, "4": 2, "5": 2, "6": 2, "7 to 24": 22}, "modes_that_carry_the_most_heat": [{"branch": 3, "at": "q = (0, 1/13, 1/11)", "equivalent_wavevectors": 4, "frequency_cm-1": 58, "speed_km_per_s": 5.9, "lifetime_ps": 7.8, "percent_of_heat": 2.5}, {"branch": 2, "at": "q = (0, 0, 1/11)", "equivalent_wavevectors": 2, "frequency_cm-1": 23, "speed_km_per_s": 3.5, "lifetime_ps": 40, "percent_of_heat": 2.5}, {"branch": 3, "at": "q = (0, 1/13, 0)", "equivalent_wavevectors": 2, "frequency_cm-1": 42, "speed_km_per_s": 5.8, "lifetime_ps": 10, "percent_of_heat": 2.1}, {"branch": 3, "at": "q = (0, 0, 1/11)", "equivalent_wavevectors": 2, "frequency_cm-1": 39, "speed_km_per_s": 6.1, "lifetime_ps": 10, "percent_of_heat": 2.0}, {"branch": 3, "at": "q = (1/5, 0, 0)", "equivalent_wavevectors": 2, "frequency_cm-1": 30, "speed_km_per_s": 5.3, "lifetime_ps": 16, "percent_of_heat": 2.0}, {"branch": 3, "at": "q = (1/5, 1/13, 0)", "equivalent_wavevectors": 4, "frequency_cm-1": 54, "speed_km_per_s": 5.8, "lifetime_ps": 5.5, "percent_of_heat": 1.7}, {"branch": 1, "at": "q = (0, 1/13, 0)", "equivalent_wavevectors": 2, "frequency_cm-1": 24, "speed_km_per_s": 3.4, "lifetime_ps": 24, "percent_of_heat": 1.6}, {"branch": 2, "at": "q = (0, 1/13, 0)", "equivalent_wavevectors": 2, "frequency_cm-1": 26, "speed_km_per_s": 3.7, "lifetime_ps": 20, "percent_of_heat": 1.6}], "heat_capacity_weighted_anharmonic_linewidth_percent_of_frequency": 4.6, "cubic_forces_at_classical_thermal_displacements_percent_of_harmonic": 25, "four_phonon_percent_of_heat_carrying_phonons_scattering": 9, "tunnelling_percent_of_conductivity": 18}, "structure": {"cell": {"a": 11.608, "b": 3.715, "c": 4.873, "beta": 99.31}, "sites": [["Co", "2a", 0, 0, 0], ["Co", "2c", 0, 0, 0.5], ["Co", "4i", 0.1955, 0, 0.3253], ["Ge", "4i", 0.1838, 0, 0.8179], ["Ge", "4i", 0.4312, 0, 0.7197]], "relaxed_in": "r²SCAN", "starting_structure": "a calculated one from the Materials Project"}, "ground_state": {"method": "r²SCAN", "program": "dft", "energy_above_hull_meV_per_atom": 58, "magnetic_order": "none"}, "notes_on_the_results": {"notes": ["The direction of the lowest principal value lies 11° from the normal to b and c.", "The conductivity would be 8% higher without four-phonon scattering, and unchanged in the relaxation-time approximation.", "Our own correction for the longest sound waves, which phono3py's mesh samples poorly, gives 10% of the conductivity.", "Tunnelling isn't calculated again for the mean values without four-phonon scattering, with one isotope of each element and in grains, but is held at 0.44 W/(m K).", "By the fitted force constants, the lowest optical mode at Γ is 116 cm⁻¹, moving the atoms mostly along c, with 71% of its kinetic energy on Co (36% on Co3 and 19% on Co1) and 29% on Ge (20% on Ge2); and the lowest mode of the waves that double the cell, at the zone-boundary point q = (1, 0, 0), is 58 cm⁻¹, moving the atoms mostly along c, with 62% of its kinetic energy on Ge (50% on Ge2 and 13% on Ge1) and 38% on Co (17% on Co2 and 16% on Co1).", "At 600 K its phonons are strongly damped. Heat then also shifts their frequencies, which is left out, and can change the value by a third or more.", "A separate calculation of its harmonic spectrum, by frozen waves, found no imaginary mode at its own wavevectors.", "The remaining notes are on the crystal's structure and ground state.", "The crystal lies 58 meV per atom above another structure of this formula, one built by analogy with a form of NiGe, in space group Pnma."]}, "run_times": {"this_property": ["Drawing of randomly displaced supercells: 2 s on 4 vCPUs (AMD EPYC).", "r²SCAN single point, 182 runs: from 10 s (24 atoms, 48 k-points) to 70 s (40 atoms, 84 k-points) on 16 vCPUs (AMD EPYC), summing to 85 min.", "phono3py and FourPhonon, phonon Boltzmann transport with three-phonon scattering and randomly sampled four-phonon processes, after a fit of force constants to given forces (8 atoms, 1,430 three-phonon q-points): 6.3 min on 16 vCPUs (AMD EPYC).", "Together these used 24 vCPU-hours."]}}